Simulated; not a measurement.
{"formula": "CaPdSb", "space_group": "Pnma", "property": "Bader charges", "method": {"name": "r²SCAN, with Bader's analysis of the density", "program": "our DFT code", "known_error": "In our tests on over 100 crystals, our DFT code's and VASP's mean charges of an element differed by 0.01 e in the median, and by about 0.3 e at most, in perchlorates, where our DFT code's match a calculation with all the electrons."}, "notes": ["A Bader charge is not an oxidation state: in a salt it's usually smaller, and in an alloy it also counts how the atoms share the space.", "Our own script averages the atoms' charges, and gives any maximum of the density on a bond between two like atoms of a non-metal or metalloid to those atoms.", "Electrons between the atoms, as in an electride, count as an atom's unless the density has a maximum there.", "The values leave out spin–orbit coupling."], "values": {"mean_charges_e": {"Ca": 1.4, "Pd": -0.82, "Sb": -0.58}, "mean_basin_volumes_Å3": {"Ca": 14.0, "Pd": 24.2, "Sb": 29.8}}, "structure": {"cell": {"a": 7.39, "b": 4.636, "c": 7.93}, "sites": [["Ca", "4c", 0.0053, 0.25, 0.2034], ["Pd", "4c", 0.3167, 0.25, 0.9201], ["Sb", "4c", 0.2001, 0.25, 0.5936]], "relaxed_in": "r²SCAN", "starting_structure": "a calculated one from the Materials Project"}, "ground_state": {"method": "r²SCAN", "program": "our DFT code", "energy_above_hull_meV_per_atom": 0, "magnetic_order": "none"}, "run_times": {"this_property": ["Our DFT code, r²SCAN single point with Bader charges (12 atoms, 320 k-points): 44 s on 4 vCPUs (AMD EPYC)."]}}